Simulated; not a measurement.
{"formula": "Bi4Sb2S9", "space_group": "C2/c", "property": "electronic permittivity and Born charges", "method": {"name": "HSE06 perturbation theory, with the ions held, on the structure from r²SCAN+rVV10", "program": "dft", "known_error": "In our tests of HSE06 on 19 crystals without moments, the electronic permittivity was typically 2% from the measured one, and at worst 35% too low."}, "notes": ["Those differ slightly, which adds to the error of any difference between the runs, and can by itself fail a check.", "The indices and the reflectance, at normal incidence, hold well below the gap and above the vibrations, and the polarisability is by Clausius and Mossotti's relation. A single permittivity is a mean over directions, and the single index and the reflectance follow from the mean electronic permittivity. The principal indices are listed lowest first, and the birefringence is their spread.", "Tensors have x along a and y in the plane of a and b, and a Born tensor is that of the atom at its site's listed position, with a row for each direction of the field. An element's sites are numbered in the structure's order.", "The structure's stability wasn't tested in HSE06.", "The values leave out spin–orbit coupling.", "The remaining notes are on the crystal's structure and ground state.", "Without spin–orbit coupling, the gap in r²SCAN+rVV10 of a compound of Pb, Bi or Po can be far wider than the real one, as it is in PbTe and Bi₂Te₃.", "With spin–orbit coupling a gap in r²SCAN+rVV10 is usually too narrow, so it needn't be nearer the real one than the gap without."], "caution": "Some of these results are doubtful; see the notes after them.", "structure": {"cell": {"a": 11.401, "b": 7.698, "c": 18.958, "beta": 88.01}, "sites": [["Bi", "8f", 0.166, 0.0097, 0.4803], ["Bi", "8f", 0.163, 0.0125, 0.6793], ["Sb", "8f", 0.0095, 0.5002, 0.8457], ["S", "4e", 0, 0.7368, 0.25], ["S", "8f", 0.0174, 0.1599, 0.0731], ["S", "8f", 0.1506, 0.3332, 0.2657], ["S", "8f", 0.1582, 0.2522, 0.5791], ["S", "8f", 0.1767, 0.3496, 0.9035]], "relaxed_in": "r²SCAN+rVV10", "starting_structure": "a calculated one from the Alexandria database"}, "values": {"electronic_permittivity": 9.4, "refractive_index": 3.07, "principal_refractive_indices": [2.929, 3.126, 3.139], "birefringence": 0.21, "reflectance_below_the_gap": 0.258, "electronic_polarisability_Å3_per_formula_unit": 73.1, "electronic_permittivity_tensor": [[8.91, 0, 0.56], [0, 9.77, 0], [0.56, 0, 9.53]], "born_charges_e": [{"site": "Bi1", "mean": 4.65, "tensor": [[4.66, 0, 0.4], [1.78, 4.61, 0.07], [0.32, -0.14, 4.68]]}, {"site": "Bi2", "mean": 4.79, "tensor": [[4.73, 0.5, 0.48], [-1.33, 4.66, 0.02], [0.73, 0.1, 4.98]]}, {"site": "Sb", "mean": 4.4, "tensor": [[4.14, -0.46, 0.41], [1.09, 4.35, 0.36], [0.58, 0.28, 4.72]]}, {"site": "S1", "mean": -3.33, "tensor": [[-1.6, 0, 0.41], [0, -4.52, 0], [0.86, 0, -3.87]]}, {"site": "S2", "mean": -3.11, "tensor": [[-3.72, 0.42, -0.74], [1.07, -2.51, -1.43], [-1.0, -1.5, -3.1]]}, {"site": "S3", "mean": -3.0, "tensor": [[-3.65, 0.13, -0.52], [0.84, -2.41, -1.41], [-0.93, -1.55, -2.93]]}, {"site": "S4", "mean": -3.19, "tensor": [[-1.85, -0.35, 0.51], [-0.35, -4.07, -0.03], [0.87, 0.35, -3.63]]}, {"site": "S5", "mean": -2.88, "tensor": [[-3.51, 0.03, -0.73], [-0.7, -2.36, 1.44], [-1.0, 1.65, -2.78]]}]}, "ground_state": {"method": "r²SCAN+rVV10", "program": "dft", "energy_above_hull_meV_per_atom": 75, "magnetic_order": "none"}, "notes_on_the_results": {"notes": ["The field's first k-mesh was too coarse, so HSE06's response is from a finer one.", "Where the gap without exact exchange is narrow or closed, as it is here, HSE06's electronic permittivity can be far off. In our test on PbS, as HSE06 relaxed it, it was 24% too low.", "The remaining notes are on the crystal's structure and ground state.", "The ground state's band edges weren't searched for again with spin–orbit coupling, so its gap with that may be too wide."]}, "run_times": {"this_property": ["HSE06 single point (30 atoms, 9 k-points): 24 s on 16 vCPUs (AMD EPYC).", "HSE06 DFPT permittivity and Born charges with their ground state (30 atoms, 9 k-points): 27 min on 32 vCPUs (AMD EPYC).", "r²SCAN DFPT permittivity and Born charges with their ground state (30 atoms, 9 k-points): 3.6 min on 16 vCPUs (Intel Xeon).", "r²SCAN DFPT permittivity and Born charges with their ground state (30 atoms, 24 k-points, further k-points of its own for the field's response): 10 s on one H100 GPU.", "HSE06 DFPT permittivity and Born charges with their ground state (30 atoms, 30 k-points, further k-points of its own for the field's response): 8.9 min on 32 vCPUs (AMD EPYC).", "Together these used 20 vCPU-hours and 10 s of an H100."]}}